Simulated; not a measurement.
{"series": "Core levels after adsorption of compounds of W on amorphous Al₂O₃ with 7.2 F per nm²", "what_changes": "the ligands", "about": "These values are gathered from the members' own records, and the series may have further members that aren't given here. A pair of members is compared in the methods that have both. The methods disagree on it if two put it in opposite orders, each by more than any stated margin, and it's otherwise too close to tell if one is within that margin. Signs are counted likewise. A percentage is null where the mean size is within the margin. Agreement between methods doesn't show that they're right.", "quantities": [{"quantity": "W 4f7/2 binding energy from the clean face's vacuum level, in eV", "methods_and_checks": ["Plane-wave PAW DFT in VASP 6.6.1, as the difference of total energies with and without a core hole, corrected on a surface for the hole's periodic images. Each functional takes the same structure, which r²SCAN+rVV10 in our DFT code relaxed, mostly from a learned potential's proposal. Each element's binding energies are tied to one measured line, so the functionals' agreement on their size shows little, and it's their changes between members that test them. The runs have a frozen core, and on our test molecules r²SCAN's 2p shifts of Al, Si, P and S were on average 6 to 7% larger than all-electron PySCF's, by up to 0.6 eV, and some metals' were off by as large a share or more. A small shift whose initial- and final-state parts nearly cancel can be off by a larger one. A member with unlike atoms of an element gives the sort that its note names. Unless the quantity names an element, that atom can be of another element from one member to the next, as the one that binds comes first. Outside metals each face has its own zero, its vacuum level, so a change of binding energy between faces includes that of their potentials, and spectra wouldn't show it as it stands. Members can differ in their site and coverage, and their own records have the known errors."], "members": [{"member": "WF6", "note": "4f7/2 of W in WF6, bonded to 6 F, and to O of the surface; its own record has a doubt; its sort is unchecked against measurements. Its energy was slow to settle, probably as electrons drifted into a level that the hole pulls down, so every functional's value may include some or all of that transfer.", "r²SCAN": 44.33, "HSE06": 44.93, "PBEsol": 43.69}, {"member": "W(CO)6", "note": "4f7/2 of W in W(CO)6, bonded to 6 C; its sort is unchecked against measurements", "r²SCAN": 38.56, "HSE06": 38.3, "PBEsol": 38.45}], "agreement": {"margin": 0.1, "all methods": {"on_each_member's_sign": {"agree": 2, "disagree": 0}, "on_each_pair's_order": {"agree": 1, "disagree": 0}}, "HSE06 against r²SCAN": {"on_each_member's_sign": {"agree": 2, "disagree": 0}, "on_each_pair's_order": {"agree": 1, "disagree": 0}, "mean_difference": 0.17, "mean_absolute_difference_as_percent_of_the_mean_size": 1.0, "mean_absolute_difference_in_changes_between_members_as_percent_of_their_mean_size": 14.9}, "PBEsol against r²SCAN": {"on_each_member's_sign": {"agree": 2, "disagree": 0}, "on_each_pair's_order": {"agree": 1, "disagree": 0}, "mean_difference": -0.375, "mean_absolute_difference_as_percent_of_the_mean_size": 0.9, "mean_absolute_difference_in_changes_between_members_as_percent_of_their_mean_size": 9.2}}}, {"quantity": "shift from the substrate's own line, of a surface atom that the species has changed, in eV", "methods_and_checks": ["Plane-wave PAW DFT in VASP 6.6.1, as the difference of total energies with and without a core hole, corrected on a surface for the hole's periodic images. Each functional takes the same structure, which r²SCAN+rVV10 in our DFT code relaxed, mostly from a learned potential's proposal. Each element's binding energies are tied to one measured line, so the functionals' agreement on their size shows little, and it's their changes between members that test them. The runs have a frozen core, and on our test molecules r²SCAN's 2p shifts of Al, Si, P and S were on average 6 to 7% larger than all-electron PySCF's, by up to 0.6 eV, and some metals' were off by as large a share or more. A small shift whose initial- and final-state parts nearly cancel can be off by a larger one. A member with unlike atoms of an element gives the sort that its note names. Unless the quantity names an element, that atom can be of another element from one member to the next, as the one that binds comes first. Outside metals each face has its own zero, its vacuum level, so a change of binding energy between faces includes that of their potentials, and spectra wouldn't show it as it stands. Members can differ in their site and coverage, and their own records have the known errors."], "members": [{"member": "WF6", "note": "2p3/2 of surface Al bonded to 3 F and O, and to F of the species; its sort is unchecked against measurements", "r²SCAN": 0.48, "HSE06": 0.49, "PBEsol": 0.43}, {"member": "W(CO)6", "note": "2p3/2 of surface Al bonded to F and 4 O, and to O of the species; its sort is unchecked against measurements", "r²SCAN": 0.76, "HSE06": 0.73, "PBEsol": 0.68}], "agreement": {"margin": 0.1, "all methods": {"on_each_member's_sign": {"agree": 2, "disagree": 0}, "on_each_pair's_order": {"agree": 1, "disagree": 0}}, "HSE06 against r²SCAN": {"on_each_member's_sign": {"agree": 2, "disagree": 0}, "on_each_pair's_order": {"agree": 1, "disagree": 0}, "mean_difference": -0.01, "mean_absolute_difference_as_percent_of_the_mean_size": 3.2, "mean_absolute_difference_in_changes_between_members_as_percent_of_their_mean_size": 14.3}, "PBEsol against r²SCAN": {"on_each_member's_sign": {"agree": 2, "disagree": 0}, "on_each_pair's_order": {"agree": 1, "disagree": 0}, "mean_difference": -0.065, "mean_absolute_difference_as_percent_of_the_mean_size": 10.5, "mean_absolute_difference_in_changes_between_members_as_percent_of_their_mean_size": 10.7}}}]}